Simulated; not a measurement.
{"formula": "CsMnICl6", "space_group": "C2", "property": "Bader charges", "method": {"name": "r²SCAN+U+rVV10 (U = 1.7 eV on Mn), with Bader's analysis of the density", "program": "our DFT code", "known_error": "In our tests on over 100 crystals, our DFT code's and VASP's mean charges of an element differed by 0.01 e in the median, and by about 0.3 e at most, in perchlorates, where our DFT code's match a calculation with all the electrons."}, "notes": ["Sites are numbered by element in the order of the structure's list, and are given only where an element's atoms differ by 0.05 e or more.", "A Bader charge is not an oxidation state: in a salt it's usually smaller, and in an alloy it also counts how the atoms share the space.", "Our own script averages the atoms' charges, and gives any maximum of the density on a bond between two like atoms of a non-metal or metalloid to those atoms.", "The values leave out spin–orbit coupling.", "The remaining notes are on the crystal's structure and ground state.", "In our tests on five chlorides and bromides, the gap in r²SCAN with a U was up to 1.5 eV too narrow.", "r²SCAN+U+rVV10 can choose the wrong magnetic order, or give one to a crystal that really has none."], "caution": "The crystal's structure or ground state is in some doubt; see the notes after the results.", "structure": {"cell": {"a": 8.481, "b": 9.692, "c": 7.094, "beta": 104.05}, "sites": [["Cs", "2a", 0, 0, 0], ["Mn", "2b", 0, 0.618, 0.5], ["I", "2b", 0, 0.1719, 0.5], ["Cl", "4c", 0.1272, 0.4496, 0.7061], ["Cl", "4c", 0.1482, 0.7792, 0.6979], ["Cl", "4c", 0.2255, 0.6236, 0.2756]], "relaxed_in": "r²SCAN+U+rVV10 (U = 1.7 eV on Mn)", "starting_structure": "a calculated one from the Alexandria database"}, "values": {"mean_charges_e": {"Cs": 0.88, "Mn": 1.59, "I": 0.76, "Cl": -0.54}, "charges_of_unlike_sites_e": {"Cl1": -0.54, "Cl2": -0.6, "Cl3": -0.47}, "mean_basin_volumes_Å3": {"Cs": 38.1, "Mn": 9.9, "I": 33.6, "Cl": 31.5}}, "ground_state": {"method": "r²SCAN+U+rVV10", "program": "our DFT code", "energy_above_hull_meV_per_atom": 140, "magnetic_order": "ferromagnetic", "kind_of_order_is_decided_in_this_method": false}, "notes_on_the_results": {"notes": ["The basins leave out 4% of the cell, where the density is under 0.001 electrons per bohr³.", "The remaining notes are on the crystal's structure and ground state.", "The crystal's relaxation moved far from the starting structure.", "The magnetic order is undecided, since the lowest states are too close to rank with confidence."]}, "run_times": {"this_property": ["Our DFT code, r²SCAN+U+rVV10 single point with Bader charges (9 atoms, 144 k-points, spin-polarised): 69 s on 16 vCPUs (Intel Xeon)."]}}